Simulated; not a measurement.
{"formula": "Na5Eu4Si4O16F", "space_group": "I-4", "property": "phonon spectrum", "method": {"name": "harmonic phonons by finite displacements in r²SCAN", "program": "The DFT code for the forces and phonopy 4.13 for the interpolation, with our own scripts for the force constants and sums", "known_error": "In our tests of r²SCAN on magnetic insulators, mostly with a U, the highest optical frequency at Γ, without any longitudinal shift, was typically 1% from the measured one and at worst 35% (17 crystals), and the entropy, which lacks the spins' part, up to 22% too low (4)."}, "notes": ["The force constants are from frozen waves at 4 distinct wavevectors, on a superlattice that is at least 10 Å across.", "The LO–TO splitting is from Born charges and ε∞ found by perturbation theory with PBEsol+U, on the crystal as relaxed in PBEsol+U, with a U of 8.8 eV on Eu, so the longitudinal modes and the highest frequency are less sure than the rest.", "The optical frequencies at Γ are without the shift of the longitudinal modes.", "The sums over the modes are given whether or not the crystal survives to each temperature, and leave out anharmonicity, thermal expansion and the spins' part.", "An instability between the calculated wavevectors could be missed, as could a weak one to a uniform strain.", "The Debye temperature is that of a Debye spectrum with the same mean frequency, and can lie far from the usual one, which rests on the sound waves.", "The dispersion's lines are in the reciprocal axes of the conventional cell, and run from Γ up to the wave that doubles the primitive cell. A point with * is interpolated, which is least sure for the lowest branches, and can make a real mode imaginary. At ζ = 0 the longitudinal modes have their shift for that direction.", "Wavevectors q are in the reciprocal axes of the conventional cell. After ≡ comes the shortest equivalent one.", "The remaining notes are on the crystal's structure and ground state.", "r²SCAN puts Eu's filled 4f levels too high, which narrows the gap of a compound of divalent Eu or closes it, and its volume can be 5% too small. It also binds trivalent Eu too weakly, by about 0.6 eV for each Eu atom beyond its usual error, in our test against measurement.", "Beside the open 4f shell of trivalent Ce, Eu or Yb, the gap in r²SCAN usually opens at the 4f levels, and was 4 to 8 times too narrow in our tests on five oxides.", "r²SCAN can choose the wrong magnetic order, or give one to a crystal that really has none."], "caution": "The crystal's structure or ground state is in some doubt; see the notes after the results.", "values": {"has_imaginary_modes": false, "highest_frequency_cm-1": 1025, "optical_frequencies_at_gamma_cm-1": [62, 78, 78, 80, 89, 98, 103, 103, 104, 112, 113, 120, 120, 138, 138, 139, 146, 148, 148, 150, 157, 159, 159, 166, 174, 185, 185, 192, 194, 194, 203, 203, 206, 206, 211, 213, 218, 218, 221, 228, 245, 246, 257, 266, 266, 287, 287, 292, 298, 298, 302, 361, 372, 376, 376, 392, 398, 421, 421, 482, 487, 492, 492, 505, 505, 520, 520, 524, 545, 546, 546, 836, 842, 849, 849, 879, 879, 887, 890, 919, 923, 923, 925, 948, 948, 953, 959], "highest_longitudinal_frequency_at_gamma_cm-1": 1025, "frequencies_at_zone_boundary_cm-1": {"q = (1/2, 1/2, 0)": [46, 48, 62, 65, 72, 74, 85, 91, 100, 101, 103, 104, 112, 115, 118, 120, 121, 128, 136, 143, 146, 148, 154, 158, 159, 165, 166, 178, 179, 181, 183, 190, 194, 200, 203, 208, 213, 215, 217, 224, 226, 240, 241, 247, 247, 250, 275, 279, 286, 287, 288, 296, 319, 322, 364, 364, 374, 384, 393, 394, 418, 420, 482, 485, 499, 504, 505, 508, 521, 521, 541, 543, 548, 550, 838, 839, 851, 854, 877, 888, 888, 895, 920, 922, 923, 925, 945, 958, 964, 982], "q = (0, 0, 1) ≡ (1, 0, 0)": [51, 63, 63, 64, 75, 78, 86, 89, 94, 94, 106, 106, 109, 125, 125, 129, 133, 137, 138, 138, 143, 144, 144, 158, 158, 164, 170, 172, 172, 185, 188, 188, 190, 190, 193, 199, 205, 222, 225, 225, 240, 242, 249, 249, 249, 253, 266, 279, 279, 279, 294, 298, 321, 321, 364, 369, 369, 389, 391, 391, 413, 418, 488, 488, 493, 496, 509, 509, 516, 525, 544, 544, 549, 551, 840, 840, 849, 852, 870, 887, 887, 892, 920, 922, 922, 928, 956, 956, 961, 982], "q = (1/2, 0, 1/2)": [56, 71, 75, 80, 87, 90, 95, 103, 105, 110, 112, 115, 117, 125, 127, 129, 132, 138, 139, 144, 150, 154, 157, 158, 164, 168, 175, 181, 189, 190, 192, 198, 200, 200, 209, 213, 216, 221, 230, 241, 243, 252, 254, 259, 263, 263, 271, 273, 281, 282, 283, 286, 288, 294, 365, 369, 372, 380, 394, 404, 409, 419, 485, 487, 489, 491, 511, 517, 517, 524, 529, 538, 538, 547, 842, 843, 844, 845, 875, 876, 879, 880, 925, 925, 928, 937, 945, 967, 970, 1008]}, "dispersion_cm-1": {"(ζ, 0, 0)": {"ζ = 0": [0, 0, 0, 62, 78, 78, 80, 89, 98, 103, 104, 104, 112, 113, 120, 120, 138, 139, 141, 146, 148, 150, 151, 157, 159, 166, 166, 174, 185, 185, 192, 194, 199, 203, 203, 206, 211, 213, 215, 218, 221, 228, 237, 245, 246, 257, 266, 285, 287, 292, 295, 298, 302, 339, 361, 372, 376, 376, 392, 398, 421, 422, 482, 487, 492, 505, 505, 511, 520, 524, 540, 545, 546, 549, 836, 842, 849, 854, 879, 887, 890, 900, 919, 923, 923, 925, 948, 953, 959, 991], "ζ = 1/2*": [37, 42, 64, 68, 70, 74, 84, 88, 96, 100, 102, 105, 110, 112, 118, 125, 129, 132, 142, 143, 147, 149, 150, 156, 161, 163, 167, 176, 178, 184, 187, 190, 195, 196, 201, 206, 208, 216, 218, 225, 232, 238, 239, 247, 249, 255, 268, 280, 283, 287, 290, 297, 314, 330, 362, 367, 374, 384, 392, 394, 417, 420, 485, 486, 492, 502, 506, 511, 520, 523, 541, 545, 549, 549, 837, 840, 851, 852, 875, 887, 889, 896, 920, 922, 923, 926, 951, 955, 960, 986], "ζ = 1": [51, 63, 63, 64, 75, 78, 86, 89, 94, 94, 106, 106, 109, 125, 125, 129, 133, 137, 138, 138, 143, 144, 144, 158, 158, 164, 170, 172, 172, 185, 188, 188, 190, 190, 193, 199, 205, 222, 225, 225, 240, 242, 249, 249, 249, 253, 266, 279, 279, 279, 294, 298, 321, 321, 364, 369, 369, 389, 391, 391, 413, 418, 488, 488, 493, 496, 509, 509, 516, 525, 544, 544, 549, 551, 840, 840, 849, 852, 870, 887, 887, 892, 920, 922, 922, 928, 956, 956, 961, 982]}, "(ζ, ζ, 0)": {"ζ = 0": [0, 0, 0, 62, 78, 78, 80, 89, 98, 103, 104, 104, 112, 113, 120, 120, 138, 139, 141, 146, 148, 150, 151, 157, 159, 166, 166, 174, 185, 185, 192, 194, 199, 203, 203, 206, 211, 213, 215, 218, 221, 228, 237, 245, 246, 257, 266, 285, 287, 292, 295, 298, 302, 339, 361, 372, 376, 376, 392, 398, 421, 422, 482, 487, 492, 505, 505, 511, 520, 524, 540, 545, 546, 549, 836, 842, 849, 854, 879, 887, 890, 900, 919, 923, 923, 925, 948, 953, 959, 991], "ζ = 1/4*": [28, 31, 53, 64, 71, 74, 87, 89, 92, 98, 104, 107, 108, 116, 120, 123, 129, 135, 139, 145, 147, 149, 154, 158, 161, 164, 166, 175, 182, 183, 187, 191, 197, 203, 204, 207, 211, 214, 216, 217, 228, 234, 238, 247, 248, 252, 271, 283, 285, 287, 293, 297, 309, 333, 362, 367, 375, 381, 393, 396, 420, 420, 482, 486, 495, 505, 505, 511, 520, 523, 541, 544, 548, 549, 837, 841, 850, 854, 878, 887, 890, 897, 919, 922, 923, 925, 946, 958, 960, 987], "ζ = 1/2": [46, 48, 62, 65, 72, 74, 85, 91, 100, 101, 103, 104, 112, 115, 118, 120, 121, 128, 136, 143, 146, 148, 154, 158, 159, 165, 166, 178, 179, 181, 183, 190, 194, 200, 203, 208, 213, 215, 217, 224, 226, 240, 241, 247, 247, 250, 275, 279, 286, 287, 288, 296, 319, 322, 364, 364, 374, 384, 393, 394, 418, 420, 482, 485, 499, 504, 505, 508, 521, 521, 541, 543, 548, 550, 838, 839, 851, 854, 877, 888, 888, 895, 920, 922, 923, 925, 945, 958, 964, 982]}, "(0, 0, ζ)": {"ζ = 0": [0, 0, 0, 68, 78, 78, 80, 98, 103, 103, 104, 109, 112, 113, 120, 120, 138, 138, 139, 146, 148, 148, 150, 157, 159, 159, 166, 174, 185, 185, 194, 194, 203, 203, 206, 206, 207, 211, 215, 218, 218, 228, 237, 246, 256, 266, 266, 287, 287, 292, 298, 298, 298, 328, 363, 372, 376, 376, 393, 398, 421, 421, 483, 487, 492, 492, 505, 518, 520, 520, 524, 546, 546, 548, 836, 842, 849, 849, 879, 879, 887, 891, 919, 923, 923, 948, 948, 953, 959, 1025], "ζ = 1/2*": [66, 78, 78, 81, 83, 90, 93, 93, 105, 108, 108, 115, 122, 124, 124, 134, 135, 135, 139, 145, 151, 151, 152, 162, 162, 166, 174, 188, 188, 190, 200, 200, 200, 203, 206, 213, 213, 219, 230, 237, 246, 246, 257, 262, 262, 262, 272, 279, 279, 279, 284, 287, 287, 295, 366, 370, 370, 380, 394, 408, 408, 415, 487, 487, 488, 490, 511, 516, 516, 526, 530, 538, 538, 546, 841, 844, 844, 844, 876, 876, 876, 883, 925, 925, 928, 938, 947, 967, 967, 1011], "ζ = 1": [51, 63, 63, 64, 75, 78, 86, 89, 94, 94, 106, 106, 109, 125, 125, 129, 133, 137, 138, 138, 143, 144, 144, 158, 158, 164, 170, 172, 172, 185, 188, 188, 190, 190, 193, 199, 205, 222, 225, 225, 240, 242, 249, 249, 249, 253, 266, 279, 279, 279, 294, 298, 321, 321, 364, 369, 369, 389, 391, 391, 413, 418, 488, 488, 493, 496, 509, 509, 516, 525, 544, 544, 549, 551, 840, 840, 849, 852, 870, 887, 887, 892, 920, 922, 922, 928, 956, 956, 961, 982]}}, "density_of_states": {"bin_width_cm-1": 100, "percent_of_modes": [9, 28, 22, 7, 7, 9, 0, 0, 9, 8, 1]}, "mean_frequency_cm-1": 371, "mean_frequency_by_element_cm-1": {"Na": 153, "Eu": 141, "Si": 588, "O": 450, "F": 245}, "debye_temperature_of_the_mean_frequency_K": 712, "widest_gap_cm-1": 285, "branch_groups": [{"branches": 54, "range_cm-1": [0, 339], "kinetic_energy_percent": {"O": 38, "Na": 27, "Eu": 22}}, {"branches": 8, "range_cm-1": [361, 422], "kinetic_energy_percent": {"O": 93}}, {"branches": 12, "range_cm-1": [482, 551], "kinetic_energy_percent": {"O": 75, "Si": 23}}, {"branches": 4, "range_cm-1": [836, 854], "kinetic_energy_percent": {"O": 89, "Si": 11}}, {"branches": 4, "range_cm-1": [870, 900], "kinetic_energy_percent": {"O": 66, "Si": 34}}, {"branches": 7, "range_cm-1": [919, 974], "kinetic_energy_percent": {"O": 58, "Si": 41}}, {"branches": 1, "range_cm-1": [981, 1025], "kinetic_energy_percent": {"O": 59, "Si": 41}}], "zero_point_energy_meV_per_atom": 69.0, "vibrational_free_energy_meV_per_atom": {"50 K": 69, "100 K": 67, "200 K": 56, "298 K": 37, "600 K": -55, "1000 K": -233}, "vibrational_entropy_J_per_K_mol_atoms": {"50 K": 1.7, "100 K": 6.1, "200 K": 14.8, "298 K": 21.6, "600 K": 36.3, "1000 K": 48.3}, "isochoric_heat_capacity_J_per_K_mol_atoms": {"50 K": 3.8, "100 K": 9.4, "200 K": 15.6, "298 K": 18.8, "600 K": 22.7, "1000 K": 24.1}, "isochoric_specific_heat_at_298_K_J_per_g_K": 0.507, "mean_on_site_force_constant_N_per_m": {"Na": 36, "Eu": 229, "Si": 732, "O": 261, "F": 75}, "rms_displacement_along_one_axis_at_298_K_Å": {"Na": 0.144, "Eu": 0.071, "Si": 0.07, "O": 0.101, "F": 0.117}, "rms_displacement_along_one_axis_at_0_K_Å": {"Na": 0.074, "Eu": 0.032, "Si": 0.041, "O": 0.061, "F": 0.066}, "rms_displacement_by_axis_at_298_K_Å": {"Na": {"c": 0.183, "perpendicular to c": 0.12}, "Eu": {"c": 0.074, "perpendicular to c": 0.07}, "Si": {"c": 0.065, "perpendicular to c": 0.073}, "O": {"c": 0.102, "perpendicular to c": 0.1}, "F": {"c": 0.149, "perpendicular to c": 0.097}}}, "structure": {"cell": {"a": 11.755, "c": 5.463}, "sites": [["Na", "2a", 0, 0, 0], ["Na", "8g", 0.0883, 0.3932, 0.4879], ["Eu", "8g", 0.1166, 0.817, 0.4741], ["Si", "8g", 0.1019, 0.2483, 0.9887], ["O", "8g", 0.0325, 0.2083, 0.7458], ["O", "8g", 0.0491, 0.1889, 0.2312], ["O", "8g", 0.1066, 0.3863, 0.0168], ["O", "8g", 0.2045, 0.7677, 0.0659], ["F", "2b", 0, 0, 0.5]], "relaxed_in": "r²SCAN", "starting_structure": "a calculated one from the Materials Project"}, "ground_state": {"method": "r²SCAN", "program": "dft", "energy_above_hull_meV_per_atom": 0, "magnetic_order": "ferromagnetic", "kind_of_order_is_decided_in_this_method": false}, "notes_on_the_results": {"notes": ["The zone's boundary is listed only where a wave doubles the cell. The softest mode there has 56% of its kinetic energy on Eu and 26% on O, and moves the atoms mostly perpendicular to c. O moves furthest.", "The forces are those of its calculated ferromagnetic order at 0 K.", "The remaining notes are on the crystal's structure and ground state.", "Its Eu has a moment of about 6 μB, which marks it as trivalent, or nearly so. The real trivalent ion has no moment in its ground state, since its orbital moment, which is left out here, cancels its spin. r²SCAN also puts its one empty majority-spin 4f level at or just above the Fermi level, which closes any real gap or makes it far too narrow.", "The magnetic order is undecided, since the lowest states are too close to rank with confidence.", "The gap depends on the order: in r²SCAN and on the same k-points, another state, with opposed spins and no net moment, has a gap that is 0.09 eV wider."]}, "run_times": {"this_property": ["r²SCAN single point, 206 runs (spin-polarised): from 84 s (30 atoms, 192 k-points) to 17 min (60 atoms, 96 k-points) on 16 vCPUs, summing to 21 h.", "PBEsol+U single point, 2 runs (30 atoms, 24 k-points, spin-polarised): 61 to 84 s each on 4 vCPUs (Intel Xeon).", "PBEsol+U single point (30 atoms, 160 k-points, spin-polarised): 73 s on 16 vCPUs (Intel Xeon).", "PBEsol+U search for the lowest filling of the orbitals (30 atoms, 3×3×3 k-mesh, spin-polarised, light settings): 3.0 min on 16 vCPUs (Intel Xeon).", "PBEsol+U relaxation (30 atoms, 24 k-points, spin-polarised, 6 steps): 31 s on 16 vCPUs (Intel Xeon).", "PBEsol+U single point with band energies, 2 runs (30 atoms, 160 k-points, spin-polarised): 59 s (bands at 37 k-points) and 68 s (bands at 10 k-points) on 16 vCPUs (Intel Xeon).", "PBEsol+U DFPT permittivity and Born charges with their ground state (30 atoms, 45 k-points, spin-polarised): 23 min on 16 vCPUs (Intel Xeon).", "phonopy, phonon spectrum and thermal properties from given force constants (30 atoms): 41 s on 4 vCPUs (Intel Xeon).", "phonopy, phonon density of states from given force constants (30 atoms): 17 s on 4 vCPUs (Intel Xeon).", "phonopy, phonon dispersion from given force constants (30 atoms): 2 s on 4 vCPUs (Intel Xeon).", "Together these used 348 vCPU-hours."]}}